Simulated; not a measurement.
{"property": "how strain changes a point defect's energies", "host": "fcc Au", "formula": "Au", "defect": "Pd on a site of Au", "symbol": "Pd_Au", "method": "Plane-wave PAW DFT, in a supercell of 108 sites with 6×6×6 k-points, Methfessel–Paxton smearing of 0.2 eV and the defect's own symmetry, at 0 K and without vibrations, dispersion or spin–orbit coupling. It started on that site and was rattled and relaxed, and no other site was searched. PBEsol relaxed the atoms to 0.005 eV/Å without strain, and to 0.01 at each strain of the series. r²SCAN and RPBE each moved the atoms again, without strain. Each method has its own lattice and elastic constants, and its cutoff's middle is 390 eV in PBEsol, 450 eV in r²SCAN and 390 eV in RPBE. Each relaxed cell was searched for lower electronic states of that symmetry. A strained one starts from the unstrained structure and magnetic order, so another form may come lower under strain. Dipoles come from the stress less the perfect supercell's, averaged over the defect's own symmetry.", "known_error": "On about 4×4×4 k-points the main method (PBEsol, or RPBE in Fe, Co and Ni) missed 63 measured volumes of solutes and vacancies in elemental metals by just over 25% of their mean size on average, with every clear sign right, which narrowly fails a mark that was set beforehand. It was worst in iron and for both vacancies that were checked, whose contractions came out about twice the measured ones. No compound was checked. The series' departures from straight lines depend on the k-mesh, and are unsure.", "definitions": "Strain and stress are positive in tension. The conventional cell's a lies along x and its b in the plane of x and y, and tensors are listed as xx, yy, zz, yz, xz and xy. The elastic dipole is minus the formation energy's slope in the strain, with the atoms' chemical potentials fixed. The relaxation volume is that energy's slope in the pressure, where 1 Å³ is 6.24 meV/GPa. It's the crystal's change of volume at a fixed number of sites. An atom's listed neighbours are only its nearest, and may leave out bonds that are over about a tenth longer. Under biaxial strain the crystal is a film on the named plane with a free face, and under uniaxial stress a bar along the named direction with free sides, both by linear elasticity.", "notes": [], "host_crystal": {"space_group": "Fm-3m", "a_b_c_Å": {"PBEsol": [4.083, 4.083, 4.083], "r²SCAN": [4.124, 4.124, 4.124], "RPBE": [4.198, 4.198, 4.198]}, "volume_per_atom_Å3": {"PBEsol": 17.01, "r²SCAN": 17.54, "RPBE": 18.5}, "bulk_modulus_GPa": {"PBEsol": 175, "r²SCAN": 154, "RPBE": 121}, "elastic_constants_in_PBEsol_GPa": {"C11": 193, "C12": 166, "C44": 34}}, "structure_in_PBEsol": {"point_group_within_0.04_Å": "m-3m", "in_words": "One Pd has 12 Au at 2.86 Å, and lies on a site of Au, which in the perfect crystal has 12 neighbours at a mean 2.89 Å.", "nearest_atoms_Å": ["Pd 0.00 0.00 0.00", "Au 2.02 2.02 0.00", "Au 2.02 0.00 2.02", "Au 2.02 0.00 -2.02", "Au -2.02 2.02 0.00", "Au -2.02 -2.02 0.00", "Au 0.00 -2.02 -2.02", "Au -2.02 0.00 2.02", "Au 0.00 2.02 2.02", "Au 0.00 -2.02 2.02", "Au 2.02 -2.02 0.00", "Au -2.02 0.00 -2.02", "Au 0.00 2.02 -2.02"]}, "Bader_charges_and_volumes_in_PBEsol": "Pd +0.07 e and 15.2 Å³", "elastic_dipole_eV": {"PBEsol": [-3.0, -3.0, -3.0, 0.0, 0.0, 0.0], "r²SCAN": [-2.7, -2.7, -2.7, 0.0, 0.0, 0.0], "RPBE": [-2.3, -2.3, -2.3, 0.0, 0.0, 0.0]}, "relaxation_volume_Å3": {"PBEsol": -2.7, "r²SCAN": -2.8, "RPBE": -3.0}, "slopes_of_the_formation_energy": {"meV_per_%_of_biaxial_strain": {"(1 1 1)": {"PBEsol": 19, "r²SCAN": 15, "RPBE": 13}}, "meV_per_%_of_strain_under_uniaxial_stress": {"[1 0 0]": {"PBEsol": 2, "r²SCAN": 2, "RPBE": 2}}}, "agreement_of_the_methods": "Each of the defect's volumes and slopes has 3 methods. Of the 2 that aren't close to zero, they agree on every sign, and their range is a median 19% of the largest size.", "series_in_PBEsol": {"hydrostatic_pressure": {"volume_change_%": [-1.5, 0.0, 1.5], "pressure_GPa": [2.75, 0.0, -2.5], "defect": {"change_in_formation_energy_meV": [-46, 0, 43], "mean_distance_from_Pd_to_its_12_nearest_Au_Å": [2.85, 2.864, 2.878]}}, "biaxial_strain_on_(1 1 1)": {"strain_%": [-2.0, -1.0, 0.0, 1.0, 2.0], "stress_GPa": [-4.1, -1.83, 0.0, 1.45, 2.59], "volume_change_per_unit_strain": 0.62, "defect": {"change_in_formation_energy_meV": [-33, -14, 0, 24, 46], "mean_distance_from_Pd_to_its_12_nearest_Au_Å": [2.852, 2.858, 2.864, 2.87, 2.875]}}, "uniaxial_stress_along_[1 0 0]": {"strain_%": [-1.0, 0.0, 1.0], "stress_GPa": [-0.35, 0.0, 0.42], "volume_change_per_unit_strain": 0.07, "defect": {"change_in_formation_energy_meV": [0, 0, 3], "mean_distance_from_Pd_to_its_12_nearest_Au_Å": [2.863, 2.864, 2.865]}}}, "run_times": ["PBEsol relaxation, in the DFT code (108 atoms): 64 s on 32 vCPUs (AMD EPYC).", "PBEsol relaxation and search for lower states of the perfect supercell, in the DFT code (108 atoms): 96 s on 32 vCPUs (Intel Xeon).", "PBEsol relaxation and search for lower states, in the DFT code (108 atoms): 195 s on 32 vCPUs (Intel Xeon).", "PBEsol relaxations and searches for lower states under strain of the perfect supercell, in the DFT code, 3 runs (108 atoms): 174 to 736 s each on 32 vCPUs (AMD EPYC).", "PBEsol relaxations and searches for lower states under strain, in the DFT code, 3 runs (108 atoms): 415 to 1,250 s each on 32 vCPUs (AMD EPYC, Intel Xeon).", "r²SCAN relaxation and search for lower states of the perfect supercell, in the DFT code (108 atoms): 199 s on 32 vCPUs (AMD EPYC).", "r²SCAN relaxation and search for lower states, in the DFT code (108 atoms): 409 s on 32 vCPUs (AMD EPYC 9755).", "RPBE relaxation and search for lower states of the perfect supercell, in the DFT code (108 atoms): 80 s on 32 vCPUs (AMD EPYC).", "RPBE relaxation and search for lower states, in the DFT code (108 atoms): 263 s on 32 vCPUs (Intel Xeon)."]}